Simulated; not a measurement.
{"formula": "BaMg3Ag", "space_group": "P2_1/m", "property": "optical response and colour of a metal", "method": {"name": "r²SCAN", "program": "dft", "known_error": "In our tests on 21 metals, its reflectance near 633 nm missed the measured one by 4 percentage points in the median, but by 19 to 28 in copper, TiN and AuAl₂, and in an earlier test by 38 in VN."}, "notes": ["The spectrum is that of independent particles, without local fields or spin–orbit coupling. The free electrons' damping isn't calculated, but taken as 0.1 eV. The transitions between bands are smeared by 0.1 eV, and their lifetimes, which would smooth peaks and dips, are left out.", "A reflectance is a flat surface's at normal incidence, and the colour is that of its mirror reflection in daylight. They and ε are means over polarisations. The film is free-standing and has that mean ε, and the sunlight is AM1.5G. The sphere is far smaller than the wavelength, and a value for a range is a mean over photon energy.", "r²SCAN puts the filled d bands of Ag too high, so any transitions from them begin too low, in a true metal by some tenths of an eV.", "The lowest plasmon is taken as the first energy at which ε₁ rises through zero with an ε₂ under 2, or under 5 if that zero is sharp. The strongest peak of energy loss can lie far higher. Over 8 eV ε₁ often grazes zero, so the plasmon can be many eV wide, and another zero could have counted. Its energy hasn't been tested against measurement."], "structure": {"cell": {"a": 6.114, "b": 6.303, "c": 7.798, "beta": 112.69}, "sites": [["Ba", "2e", 0.1985, 0.25, 0.1434], ["Mg", "2e", 0.6654, 0.25, 0.6149], ["Mg", "4f", 0.2264, 0.0083, 0.6869], ["Ag", "2e", 0.603, 0.25, 0.9656]], "relaxed_in": "r²SCAN", "starting_structure": "a calculated one from the Alexandria database"}, "values": {"unscreened_plasma_energy_of_free_electrons_eV": 3.65, "least_unscreened_plasma_energy_over_polarisations_eV": 3.59, "polarisation_of_plasmon_and_onset": "none, as they are those of the mean ε", "lowest_plasmon_eV": 9.11, "interband_onset_eV": null, "reflectance_percent": {"450 nm": 68, "550 nm": 69, "633 nm": 69, "650 nm": 70}, "permittivity_at_633_nm": {"ε1": -13, "ε2": 15}, "interband_ε2": {"0.5 eV": 90, "0.75 eV": 57, "1 eV": 41, "1.25 eV": 34, "1.5 eV": 22, "2 eV": 14, "3 eV": 6.3, "5 eV": 1.8}, "plasmonic_quality_−ε1/ε2_at_633_nm": 0.86, "colour_CIELAB": {"L*": 86, "a*": 0, "b*": 1, "C*": 1}, "sunlight_absorbed_by_an_opaque_piece_percent": 29, "daylight_through_a_10_nm_film_percent": 31, "width_of_hyperbolic_range_eV": 0.0, "absorption_of_a_small_sphere_in_water_um2_per_um3": {"400 to 700 nm": 21, "700 to 1350 nm": 4.2}, "mean_interband_ε2_from_800_to_2500_nm": 45}, "ground_state": {"method": "r²SCAN", "program": "dft", "energy_above_hull_meV_per_atom": 59, "magnetic_order": "none"}, "notes_on_the_results": {"notes": ["The free electrons' plasma energy is 3.65 eV (3.7 at 12° from c, 3.6 at 34° from a and 3.6 along b). With the transitions between bands, the lowest plasmon lies at 9.11 eV, where the mean ε₁ rises through zero and ε₂, with the free electrons' part, is 0.51.", "The mean ε₂ of the transitions between bands is already over 1 at 0.3 eV, the lowest energy that is looked at, so no onset is given. A clear window, in which it stays under 1 just above the plasmon, is looked for only where the plasmon lies under 5 eV.", "At 633 nm, depending on the polarisation, the reflectance runs from 63 to 73%, a contrast of 10 points.", "Between 0.5 and 5 eV, a small sphere of it in water absorbs with its most prominent peak at 4.66 eV, where its cross-section for each volume is 222 μm² per μm³ and ε is −3.0 + 1.8i for the polarisation that absorbs most. The sphere's plasmon needs ε₁ near −3.5 and a small ε₂."]}, "run_times": {"this_property": ["r²SCAN single point with independent-particle optics (10 atoms, 216 k-points, 108-point k-mesh for the optics, 147 bands, k·p interpolation between the k-points): 39 s on 16 vCPUs (AMD EPYC)."]}}